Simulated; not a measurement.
{"molecule": "AlHEt", "what": "The cross section and rate for the ionisation of ethylhydridoaluminium by electrons, with its polarisability, in the gas", "formula": "C2H6Al", "ligands": {"Et": "ethyl"}, "about": "Each species is calculated as one molecule in vacuum, in its lowest form found. Molecules are chosen to fill series, and some have never been made.", "series": ["The ions of MHEt, in the gas", "The ions of AlEtX, in the gas", "The ions of AlHX, in the gas", "The ions of AlHₙEt, in the gas", "The ions of AlH₂₋ₙEtₙ, in the gas", "The ions of AlHEtₙ, in the gas"], "method": {"structure": "The lowest form found of the neutral, a doublet, from starts that the learned potential OrbMol-v2 proposed. It was relaxed in ωB97X-D3(BJ), in PySCF.", "cross_section": "The binary-encounter-Bethe (BEB) model of Kim and Rudd (Phys. Rev. A 50, 3954), a formula with no fitted constant, on the binding and kinetic energies of Hartree–Fock orbitals from PySCF 2.15.1. Those are in def2-TZVP. The level with the largest share (97%) of the orbital that ωB97X-D3(BJ)'s ion lacks is moved to ωB97M-V's vertical ionisation energy, as is any that lies above that, and the others keep Hartree–Fock's energies, which are often too deep. The rates depend strongly on those levels, so they're rougher than the peak. It's the total over all the ions that a collision gives, but leaves out excitation followed by autoionisation. Orbitals of like energies are listed together. Atoms beyond Ne have that basis uncontracted, and SBKJC core potentials, after Huo and Kim (Chem. Phys. Lett. 319, 576). Ionisation from those cores is left out.", "on_G₀W₀'s_levels": "The same sum, on ωB97X-D3(BJ)'s orbitals in that basis, with their binding energies from PySCF's G₀W₀ (density-fitted, by analytic continuation), and with no level moved. Each estimates a band of the photoelectron spectrum, without spin–orbit coupling, though beyond about 20 eV a real band often breaks up into satellites. Levels that DFT puts deeper than 40 eV only keep DFT's energies, and are marked so. A level's make-up is Löwdin's, in the free atoms' orbitals. Each spin has levels of its own, which only roughly stand for the ion's multiplets.", "dipole_and_polarisability": "ωB97M-V without its VV10 term, in PySCF, with all electrons in x2c-TZVPPall and diffuse functions. The polarisability is the electronic part alone, from the dipole in small static fields."}, "checks_against_measurements": ["On 13 measured peak cross sections of main-group molecules (etchants, CO2 and halides of Si, Ga, Ge and Sn), BEB on Hartree–Fock's levels is off by a mean of 1.54 Å² (20.6%), and it misses the limits that were set beforehand (20% in values, 50% in their differences, and 85% of those with the right sign). Its mean signed error is -9.8%, and its largest is 3.71 Å². Its differences between related molecules are 38% off, and 10 of the 11 that are clearly not zero have the right sign. On those 13, BEB on G₀W₀'s levels is off by 22.7%, and misses the limits too. On 7 more (alcohols, oxides of nitrogen and C2H2), which are too few to judge, the two are off by 12.5% and 20.6%, or 16.1% and 19.5% with a rough value for SiMe4.", "The rates, and the cross sections away from the peak, aren't checked.", "On 240 measured photoelectron bands up to 20 eV, of 50 small closed-shell molecules with no metal (matched in order), G₀W₀ is off by a mean of 0.24 eV (1.6%) and at most 1.0 eV, which passes the limit of 3% that was set beforehand. On 58 measured first bands of closed shells, many with heavy atoms, G₀W₀ is off by a mean of 0.15 eV (1.3%) and at most 0.5 eV, which passes the limit of 3% that was set beforehand. Radicals' aren't checked.", "On 16 measured polarisabilities (of hydrides, halides, three metallocenes and OsO4), ωB97M-V is off by a mean of 0.31 Å³ (3.6%), which passes the limit of 6% that was set beforehand, as do its trends. It had no case like this one, so this counts as unchecked."], "vertical_ionisation_energy_eV": {"ωB97M-V": 7.15, "PBE0-D3(BJ)": 7.35, "r²SCAN-D4": 7.4, "B2GP-PLYP-D3(BJ)": 7.26, "CCSD(T)": 7.28}, "Hartree–Fock_orbitals_[binding_eV,kinetic_eV,electrons]": [[7.8, 12.2, 1, "moved to the ionisation energy"], [10.3, 23.3, 1], [10.9, 23.4, 1], [13.0, 17.2, 1], [13.2, 27.4, 2], [13.5, 25.0, 1], [14.0, 27.5, 1], [14.4, 20.6, 1], [15.7, 22.8, 2], [16.2, 23.8, 2], [22.5, 32.6, 2], [27.4, 34.0, 2], [305.0, 435.9, 4]], "BEB_cross_section_Å²": {"8 eV": 0.214, "10 eV": 0.703, "12 eV": 1.3, "15 eV": 2.44, "20 eV": 4.77, "30 eV": 7.68, "50 eV": 9.62, "70 eV": 9.72, "100 eV": 9.1, "200 eV": 6.84, "500 eV": 3.85, "1000 eV": 2.3}, "its_peak": {"eV": 62, "Å²": 9.78}, "BEB_rate_coefficient_for_Maxwellian_electrons_m³_per_s": {"kT = 2 eV": {"value": 8.1e-16, "with_the_methods'_highest_and_lowest_ionisation_energies": [7e-16, 8.1e-16]}, "kT = 3 eV": {"value": 4.2e-15, "with_the_methods'_highest_and_lowest_ionisation_energies": [3.8e-15, 4.2e-15]}, "kT = 5 eV": {"value": 2e-14, "with_the_methods'_highest_and_lowest_ionisation_energies": [1.9e-14, 2e-14]}, "kT = 10 eV": {"value": 8.3e-14, "with_the_methods'_highest_and_lowest_ionisation_energies": [8.1e-14, 8.3e-14]}}, "on_G₀W₀'s_levels": {"G₀W₀_levels_[binding_eV,kinetic_eV,electrons,make-up]": [[7.6, 12.8, 1, "53% Al 3p, 24% Al 3s"], [9.9, 23.9, 1, "49% C 2p, 30% H 1s"], [10.4, 23.9, 1, "47% C 2p, 32% H 1s"], [12.5, 20.5, 1, "40% H 1s, 34% C 2p"], [12.7, 27.3, 3, "52% C 2p, 41% H 1s"], [13.3, 25.3, 1, "59% C 2p, 23% H 1s"], [13.6, 21.3, 1, "44% C 2p, 30% H 1s"], [14.8, 22.4, 2, "63% C 2p, 25% H 1s"], [15.3, 24.2, 2, "64% C 2p, 31% H 1s"], [20.2, 33.4, 2, "38% C 2s, 36% H 1s"], [24.0, 34.8, 2, "60% C 2s, 29% H 1s"], [279.1, 435.5, 4, "99% C 1s", "DFT's"]], "BEB_cross_section_Å²": {"8 eV": 0.0834, "10 eV": 0.511, "12 eV": 1.15, "15 eV": 2.5, "20 eV": 5.05, "30 eV": 8.23, "50 eV": 10.2, "70 eV": 10.3, "100 eV": 9.66, "200 eV": 7.24, "500 eV": 4.06, "1000 eV": 2.42}, "its_peak": {"eV": 61, "Å²": 10.4}, "BEB_rate_coefficient_for_Maxwellian_electrons_m³_per_s": {"kT = 2 eV": 6.6e-16, "kT = 3 eV": 3.9e-15, "kT = 5 eV": 2e-14, "kT = 10 eV": 8.7e-14}, "agreement": "Its first level, at 7.60 eV, is 6% above ωB97M-V's vertical ionisation energy. Its peak is 6% above that on Hartree–Fock's levels, and its rate at kT = 3 eV is 7% below theirs."}, "in_ωB97M-V": {"dipole_moment_D": 0.69, "mean_polarisability_Å³": 10.3}, "atoms_in_ωB97X-D3(BJ)_Å": "Al 0.000 0.000 0.000; H 0.271 0.829 -1.349; C 0.664 -0.125 2.941; C 0.897 0.641 1.634; H -0.396 -0.141 3.210; H 0.986 -1.166 2.854; H 1.209 0.318 3.780; H 1.968 0.676 1.392; H 0.598 1.694 1.744", "run_times": ["ωB97X-D3(BJ) relaxations of a neutral species, with its vibrations, and its single points in four functionals and with spin–orbit coupling, and its ions at that structure, its Hartree–Fock orbitals and its dipole in small fields, in PySCF (9 atoms): 244 s on 4 vCPUs (Intel Xeon).", "ωB97X-D3(BJ) single points of a neutral and its cation, with the neutral's Hartree–Fock orbitals and G0W0 levels, in PySCF (9 atoms): 37 s on 4 vCPUs (AMD EPYC)."]}